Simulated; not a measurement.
{"formula": "CsNpF8", "space_group": "P4/nmm", "property": "relaxed structure and formation energy", "method": {"name": "r²SCAN", "program": "dft", "known_error": "On compounds of Pa to Cm in our tests, with or without rVV10, it missed over 50 measured formation enthalpies by 0.07 to 0.08 eV per atom and 147 volumes by 2.2% on average."}, "notes": ["A learned potential took the relaxation's first steps, and DFT finished it. No distortion of lower symmetry was looked for, except any that an order of spins or orbitals brings, so the crystal may be unstable against one.", "The values with spin–orbit coupling rest on a further run, with no atom moved. All the others leave it out. With Pa to Cm we haven't tested the coupling's effect on the formation energy against measurement, and it can differ much between functionals and between programs.", "The hull is built from a list of measured and predicted phases of these elements, in the same method. Most of those were relaxed by a learned potential and then loosely by DFT, which in a few left the potential's cell as it was.", "In our tests the cohesive energies of Th to Cm missed by up to 1 eV per atom.", "A label such as F1 counts that element's sites, in the structure's order.", "The formation energy is relative to bcc Cs, α-Np and F₂ molecules.", "Our list of phases has no other structure of this formula, so none was compared.", "Neptunium has no stable isotope, so this crystal is radioactive.", "Where empty 5f levels set the gap, that in r²SCAN can be far narrower than a hybrid functional's, and we haven't tested it against measurement.", "With spin–orbit coupling a gap in r²SCAN is usually too narrow, so it needn't be nearer the real one than the gap without."], "values": {"formation_energy_eV_per_atom": -2.956, "energy_above_hull_meV_per_atom": 0, "cohesive_energy_eV_per_atom": 4.16, "band_gap_eV": 2.23, "gap_is_direct": true, "least_direct_gap_eV": 2.23, "density_g_per_cm3": 5.07, "volume_Å3_per_atom": 17.11, "magnetic_order": "none", "formation_energy_with_spin_orbit_eV_per_atom": -2.994, "band_gap_with_spin_orbit_eV": 1.51, "least_direct_gap_with_spin_orbit_eV": 1.55, "dimensions_of_bonding": 3, "is_polar": false, "nearest_neighbours_Å": {"Np–F": 2.06, "Cs–F": 3.11}, "neighbours": {"Cs": "12 F (4 at 3.11 and 8 at 3.16 Å)", "Np": "8 F (4 at 2.06 and 4 at 2.07 Å) [NpF₈ square antiprism]", "F1": "1 Np at 2.06 Å and 1 Cs at 3.11 Å", "F2": "1 Np at 2.07 Å and 2 Cs at 3.16 Å"}, "lowest_mixture_of_other_formulas": [{"formula": "NpF6", "space_group": "Pnma", "share_of_atoms": 0.525, "formation_energy_eV_per_atom": -3.303, "structure_is_from": "the Materials Project"}, {"formula": "Cs2NpF8", "space_group": "I4/mmm", "share_of_atoms": 0.275, "formation_energy_eV_per_atom": -3.21, "structure_is_by_analogy": true}, {"formula": "CsF3", "space_group": "R-3m", "share_of_atoms": 0.2, "formation_energy_eV_per_atom": -1.58, "structure_is_from": "our own calculations"}], "energy_above_that_mixture_meV_per_atom": -23}, "structure": {"origin_choice": 2, "cell": {"a": 7.893, "c": 5.493}, "sites": [["Cs", "2a", 0.75, 0.25, 0], ["Np", "2c", 0.25, 0.25, 0.3991], ["F", "8i", 0.25, 0.0317, 0.6044], ["F", "8j", 0.0964, 0.0964, 0.1866]], "relaxed_in": "r²SCAN", "before_relaxation": {"source": "a guess, made by putting other elements into another crystal's structure, and relaxing or resizing it with learned potentials", "space_group": "P4/nmm", "origin_choice": 2, "cell": {"a": 7.956, "c": 5.394}, "sites": [["Cs", "2a", 0.75, 0.25, 0], ["Np", "2c", 0.25, 0.25, 0.4033], ["F", "8i", 0.25, 0.0326, 0.6124], ["F", "8j", 0.0971, 0.0971, 0.1887]]}}, "notes_on_the_results": {"notes": ["The relaxed crystal is itself among the listed phases, one built by analogy with a form of CsReF₈.", "No moments survive from a start with parallel spins.", "The band gap is direct, at A. The valence bands are as high at Z, to within 0.01 eV."]}, "run_times": {"relaxation_and_ground_state": ["The learned potential PET-OMat, first guess at the structure, which DFT may not use (20 atoms): 26 s on 4 vCPUs (Intel Xeon).", "r²SCAN single point, 3 runs (20 atoms): from 26 s (16 k-points) to 55 s (24 k-points, spin-polarised) on 4 vCPUs (Intel Xeon), summing to 2.2 min.", "r²SCAN single point (20 atoms, 24 k-points, spin-polarised): 61 s on 16 vCPUs (Intel Xeon).", "r²SCAN relaxation (20 atoms, 24 k-points, 8 steps): 91 s on 4 vCPUs (Intel Xeon).", "r²SCAN single point with band energies (20 atoms, 24 k-points, bands at 40 k-points): 13 s on 16 vCPUs (Intel Xeon).", "r²SCAN single point with band energies (20 atoms, 24 k-points, bands at 16 k-points): 41 s on 4 vCPUs (Intel Xeon).", "r²SCAN+SOC single point with band energies, 2 runs (20 atoms, 16 k-points): 69 s (bands at 10 k-points) and 6.4 min (with a search for the band edges over many further k-points) on 16 vCPUs (Intel Xeon).", "Together these used 2.7 vCPU-hours."]}}